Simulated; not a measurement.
{"formula": "Mo2B", "space_group": "I4/mcm", "property": "relaxed structure and formation energy", "method": {"name": "r²SCAN", "program": "dft", "known_error": "On alloys and other crystals with few anions or none in our tests, it missed measured formation enthalpies by 0.05 eV per atom and volumes by 1.5% on average."}, "notes": ["A learned potential took the relaxation's first steps, and DFT finished it. No distortion of lower symmetry was looked for, except any that an order of spins or orbitals brings, so the crystal may be unstable against one.", "The hull is built from a list of measured and predicted phases of these elements, in the same method. Most of those were relaxed by a learned potential and then loosely by DFT, which in a few left the potential's cell as it was.", "In our tests the cohesive energies of 22 transition metals missed by 0.4 eV per atom on average, and a compound carries its elements' errors in proportion.", "The states at the Fermi level are averaged over about 0.1 eV.", "The formation energy is relative to bcc Mo and α-rhombohedral B."], "structure": {"cell": {"a": 5.539, "c": 4.748}, "sites": [["Mo", "8h", 0.1695, 0.6695, 0], ["B", "4a", 0, 0, 0.25]], "relaxed_in": "r²SCAN", "before_relaxation": {"source": "a measured one from the Crystallography Open Database", "space_group": "I4/mcm", "cell": {"a": 5.547, "c": 4.739}, "sites": [["Mo", "8h", 0.1697, 0.6697, 0], ["B", "4a", 0, 0, 0.25]]}}, "values": {"formation_energy_eV_per_atom": -0.326, "energy_above_hull_meV_per_atom": 24, "cohesive_energy_eV_per_atom": 6.14, "band_gap_eV": 0.0, "states_at_fermi_level_per_eV_per_atom": 0.66, "unenhanced_sommerfeld_coefficient_mJ_per_K2_per_mol_of_atoms": 1.56, "density_g_per_cm3": 9.24, "volume_Å3_per_atom": 12.14, "magnetic_order": "none", "dimensions_of_bonding": 3, "is_polar": false, "nearest_neighbours_Å": {"B–B": 2.37, "Mo–B": 2.38}, "neighbours": {"Mo": "4 B at 2.38 Å and 11 Mo at 2.66 to 3.03 Å", "B": "2 B at 2.37 Å and 8 Mo at 2.38 Å"}, "lowest_mixture_of_other_formulas": [{"formula": "MoB", "space_group": "I4_1/amd", "share_of_atoms": 0.667, "formation_energy_eV_per_atom": -0.525, "structure_is_from": "the Materials Project"}, {"formula": "Mo", "share_of_atoms": 0.333}], "energy_above_that_mixture_meV_per_atom": 24}, "measured": ["Measured at an unlisted temperature: a = 5.547 Å and c = 4.739 Å (Havinga et al., Journal of the Less Common Metals, 1972; COD 1511240). The relaxed volume is 0.1% smaller. In the measured cell, the relaxed fractional coordinates put every atom within 0.01 Å of its measured place.", "The measured superconducting critical temperature is 5.07 K (quoted by Buzea and Yamashita, arXiv:cond-mat/0108265, 2001).", "Measured: Sommerfeld coefficient 2.84 mJ/(K²·mol of atoms).", "Measured: density 9.31 g/cm³ (CuAl2 type, X-ray density).", "Measured: density 9.2 g/cm³ (tetragonal, 298 K).", "Measured: density 9.31 g/cm³ (tetragonal, theoretical density).", "Measured: formation enthalpy -25.5 kcal/mol (298 K).", "Measured: formation enthalpy -106.8 kJ/mol, or -0.369 eV/atom (tetragonal).", "Measured: volume 12.15 Å³/atom (diffraction)."], "notes_on_the_results": {"notes": ["Learned potentials relaxed some other structures of this formula and put them higher, and DFT didn't calculate them, so one may still be lower. The nearest is in space group Fddd, and is estimated to lie about 10 meV per atom higher.", "The relaxed crystal is itself among the listed phases, one from the Materials Project, and the Materials Project or the COD lists a sample in its space group.", "No lower state came from starting with parallel or opposed spins."]}, "run_times": {"relaxation_and_ground_state": ["r²SCAN single point, 11 runs: from 3 s (6 atoms, 8×8×8 k-mesh, light settings) to 51 s (12 atoms, 256 k-points, spin-polarised, light settings) on 4 vCPUs, summing to 3.6 min.", "r²SCAN relaxation (6 atoms, 8×8×8 k-mesh, 5 steps): 13 s on 4 vCPUs (AMD EPYC).", "r²SCAN relaxation (6 atoms, 11×11×11 k-mesh, 5 steps): 6 s on 16 vCPUs (AMD EPYC).", "r²SCAN single point with band energies (6 atoms, 9×9×9 k-mesh, bands at 248 k-points): 7 s on 4 vCPUs (AMD EPYC).", "Together these used 17 vCPU-minutes."]}}